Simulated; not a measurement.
{"material": "amorphous Nb₆₀La₃₄Ti₆ oxide", "family": "optical oxide films and glasses", "design": {"base": "Nb", "second": "La", "second_percent": 34, "third": "Ti", "third_percent": 6, "fourth": null, "fourth_percent": 0}, "nominal_atomic_percent": {"La": 10.86, "Nb": 19.17, "O": 68.05, "Ti": 1.92}, "method": "One cell of this glass, which learned potentials quenched from the melt and DFT then relaxed. One cell's values scatter about the glass's. Springs kept the hot anions from pairing. So fast a quench leaves more disorder than a real glass has, and the composition may really crystallise or unmix. VASP then calculated the cells in r²SCAN+rVV10 at one k-point, without spin. A cell counts as relaxed if no force is over 0.15 eV/Å. A learned potential proposes how the ions follow a strain or a field, and directions in which it slides are pinned. That can leave one cell's modulus a fifth too high. The moduli are Voigt's averages, an upper bound. Neighbours are counted within 1.32 times the cation's usual distance to its three nearest anions, and their means are over the cations. The mean bond length averages each kind of bond's median. The formation energy is from the elements' crystals and molecules, whose runs had their own cutoff and k-meshes, with no correction. The electrons' responses are plain r²SCAN's. The spectrum is of independent electrons on a finer mesh, with the empty bands raised by HSE06's shift. Tauc's line is fitted where α is 30,000 to 200,000 per cm, and no gap is given where it ends well below the cells' lowest transitions. The index is at 633 nm, from ε∞ in a finite field, with that spectrum's dispersion.", "check_against_measurements": {"summary": "Against measurements on dense films and bulk glasses of oxides and oxynitrides, this method's mean error, and its root-mean-square error in a change, were: density 1% low and 5% (45 cases); Young's modulus 18% low and 21% (29 cases); index 1% high and 3% (34 cases); dielectric constant κ 3% low and 37% (76 cases); Tauc gap 13% low and 23% (31 cases, and 1 with no value). Over amorphous materials of all sorts, they were 1% high and 2% for 50 bond lengths, and 1% high and 13% for 53 coordination numbers. No formation energy or thermal conductivity was compared.", "properties": {"density": {"bar": "met", "least_change_taken_as_resolved": "12%"}, "Young's modulus": {"bar": "missed, with an error in a change of 21% (23% among films), against a bar of 11% and 64% for predicting no change", "least_change_taken_as_resolved": "26%"}, "refractive index": {"bar": "missed, with an error in a change of 4.1% among films, against a bar of 3.5% and 19% for predicting no change", "least_change_taken_as_resolved": "7%"}, "dielectric constant κ": {"bar": "missed, with an error in a change of 37% (45% among films), against a bar of 15% and 90% for predicting no change", "least_change_taken_as_resolved": "57%"}, "Tauc gap": {"bar": "missed, with an error in a change of 23%, against a bar of 9% and 39% for predicting no change", "least_change_taken_as_resolved": "26%"}, "mean bond length": {"bar": "missed, with an error in a change of 2.7% among films, against a bar of 2% and 22% for predicting no change", "least_change_taken_as_resolved": "4%"}, "mean coordination number": {"bar": "missed, with an error in a change of 13% (15% among films), against a bar of 10% and 69% for predicting no change", "least_change_taken_as_resolved": "17%"}}}, "known_limit": "In the comparison with measurements, five of nine films with much La or Zr had a calculated κ of 1.6 to 1.8 times the measured one, though two of LaLuO₃ had a third too little. So a rise in κ that comes from adding either may not be real.", "atoms_in_the_cell": {"La": 11, "Nb": 19, "O": 68, "Ti": 2}, "density_g_per_cm3": 5.013, "youngs_modulus_gpa": 64.539, "mean_coordination": 6.438, "mean_bond_length_angstrom": 2.202, "formation_energy_ev_per_atom": -3.206, "static_dielectric_constant": 19.376, "refractive_index": 2.087, "tauc_gap_ev": 4.094, "bulk_modulus_gpa": 71.701, "shear_modulus_gpa": 23.904, "electronic_dielectric_constant": 4.172, "hse06_gap_between_levels_at_gamma_ev": 4.03, "failures": [], "structure_from_the_learned_potential": {"cubic_cell_side_angstrom": 11.448, "positions_angstrom": {"La": [[3.074, 9.418, 1.502], [9.699, 10.962, 10.054], [4.418, 4.975, 7.542], [1.422, 7.016, 3.871], [10.834, 4.781, 6.943], [0.242, 1.306, 7.332], [7.829, 2.333, 7.948], [8.357, 6.979, 11.39], [8.283, 7.811, 3.749], [5.754, 0.018, 4.291], [2.532, 9.081, 7.26]], "Nb": [[1.127, 3.402, 4.043], [11.369, 10.09, 4.397], [5.249, 3.601, 10.931], [9.949, 4.754, 3.159], [7.058, 2.806, 2.401], [8.403, 10.83, 2.033], [1.625, 10.879, 10.402], [10.979, 7.788, 8.954], [5.303, 6.284, 1.335], [6.871, 4.592, 5.04], [0.327, 5.906, 0.43], [4.775, 7.653, 4.652], [1.767, 4.719, 9.575], [4.159, 4.124, 3.208], [4.534, 8.013, 9.679], [3.985, 0.835, 7.681], [8.615, 10.493, 6.683], [11.055, 8.891, 1.593], [10.221, 3.723, 10.08]], "O": [[10.736, 7.516, 0.074], [8.164, 11.26, 0.302], [0.987, 8.918, 5.408], [0.016, 5.993, 9.516], [4.847, 4.344, 5.014], [1.995, 6.034, 11.05], [10.203, 10.727, 2.619], [6.768, 7.289, 1.808], [0.278, 10.055, 0.121], [3.408, 8.493, 3.602], [0.309, 0.604, 9.714], [4.696, 9.375, 8.187], [4.045, 0.065, 6.019], [9.848, 2.601, 6.932], [6.237, 5.337, 11.402], [6.801, 4.389, 6.853], [0.587, 4.0, 11.127], [6.451, 6.594, 4.786], [1.043, 9.871, 2.794], [7.523, 0.946, 2.781], [9.337, 8.412, 9.51], [6.261, 4.585, 2.849], [11.416, 5.076, 4.637], [7.4, 9.211, 7.294], [9.215, 6.197, 2.267], [6.342, 9.12, 10.116], [1.171, 2.901, 5.763], [2.483, 4.839, 3.929], [2.99, 7.477, 8.807], [4.215, 11.341, 2.315], [8.794, 5.178, 4.694], [9.205, 4.509, 8.767], [0.271, 5.24, 2.197], [4.397, 7.558, 0.269], [3.575, 4.237, 9.846], [10.223, 10.906, 7.566], [10.976, 2.941, 3.287], [10.724, 8.13, 3.376], [5.47, 6.596, 9.062], [7.571, 0.391, 5.99], [5.007, 2.332, 2.854], [4.372, 6.268, 3.059], [7.132, 2.837, 4.52], [2.297, 0.343, 0.493], [5.602, 9.211, 5.058], [0.325, 3.426, 8.789], [4.234, 2.069, 0.1], [6.659, 2.79, 0.596], [6.019, 3.334, 9.341], [10.81, 7.283, 7.228], [0.722, 9.256, 9.019], [5.551, 0.475, 8.574], [1.982, 5.125, 7.783], [3.682, 7.126, 6.038], [7.171, 9.832, 3.014], [4.192, 4.513, 1.281], [1.192, 7.621, 1.565], [2.453, 11.426, 8.461], [9.091, 8.898, 1.332], [0.339, 0.21, 5.146], [9.818, 5.048, 11.444], [9.484, 9.715, 5.118], [7.941, 11.298, 8.607], [8.769, 3.523, 2.297], [3.084, 9.632, 10.514], [2.545, 2.578, 2.856], [9.337, 2.109, 10.048], [3.798, 2.616, 7.465]], "Ti": [[6.406, 10.116, 8.654], [3.507, 1.389, 1.614]]}}, "structure_relaxed_by_dft": {"cubic_cell_side_angstrom": 11.404, "positions_angstrom": {"La": [[3.049, 9.448, 1.515], [9.666, 10.925, 10.009], [4.412, 4.834, 7.456], [1.433, 7.001, 3.82], [10.867, 4.821, 6.927], [0.233, 1.332, 7.303], [7.833, 2.339, 7.872], [8.318, 6.955, 11.269], [8.234, 7.786, 3.689], [5.711, 11.395, 4.262], [2.391, 9.1, 7.157]], "Nb": [[1.146, 3.407, 4.035], [11.276, 10.053, 4.369], [5.269, 3.573, 10.873], [9.942, 4.755, 3.123], [7.06, 2.799, 2.389], [8.345, 10.797, 1.986], [1.598, 10.94, 10.375], [11.073, 7.797, 9.049], [5.266, 6.283, 1.309], [6.907, 4.605, 5.015], [0.365, 5.872, 0.406], [4.756, 7.628, 4.669], [1.781, 4.623, 9.564], [4.17, 4.111, 3.198], [4.259, 7.99, 9.66], [4.005, 0.732, 7.647], [8.508, 10.413, 6.705], [11.013, 8.864, 1.56], [10.178, 3.707, 10.027]], "O": [[10.751, 7.514, 11.382], [8.105, 11.287, 0.272], [0.937, 8.83, 5.334], [0.071, 5.927, 9.539], [4.877, 4.323, 4.991], [2.066, 5.94, 11.033], [10.138, 10.687, 2.636], [6.76, 7.261, 1.741], [0.278, 10.085, 0.174], [3.414, 8.472, 3.601], [0.296, 0.721, 9.738], [4.569, 9.281, 8.173], [3.998, 11.292, 6.014], [9.827, 2.664, 6.855], [6.191, 5.336, 11.303], [6.829, 4.412, 6.83], [0.586, 3.936, 11.097], [6.439, 6.577, 4.754], [1.029, 9.814, 2.781], [7.508, 0.942, 2.788], [9.351, 8.367, 9.404], [6.274, 4.583, 2.826], [11.402, 5.087, 4.61], [7.312, 9.066, 7.264], [9.238, 6.197, 2.193], [6.251, 8.889, 10.087], [1.203, 2.925, 5.768], [2.507, 4.84, 3.942], [2.618, 7.619, 8.864], [4.2, 11.312, 2.348], [8.798, 5.241, 4.653], [9.184, 4.543, 8.725], [0.316, 5.184, 2.175], [4.301, 7.556, 0.305], [3.551, 4.048, 9.818], [10.12, 10.964, 7.53], [10.944, 2.938, 3.295], [10.656, 8.094, 3.329], [5.064, 6.488, 9.038], [7.476, 0.357, 6.003], [5.044, 2.329, 2.867], [4.381, 6.254, 3.048], [7.192, 2.851, 4.52], [2.268, 0.418, 0.558], [5.644, 9.158, 5.04], [0.322, 3.396, 8.741], [4.316, 2.017, 0.118], [6.698, 2.789, 0.58], [6.038, 3.31, 9.272], [11.06, 7.321, 7.305], [0.637, 9.436, 9.088], [5.517, 0.352, 8.61], [2.014, 5.084, 7.785], [3.635, 7.123, 6.048], [7.089, 9.787, 2.924], [4.199, 4.488, 1.27], [1.186, 7.582, 1.517], [2.405, 0.032, 8.445], [9.062, 8.904, 1.221], [0.416, 0.155, 5.17], [9.794, 5.029, 11.39], [9.415, 9.66, 5.128], [7.86, 11.11, 8.597], [8.769, 3.526, 2.267], [3.069, 9.68, 10.525], [2.586, 2.597, 2.869], [9.266, 2.099, 9.93], [3.917, 2.51, 7.336]], "Ti": [[6.336, 9.919, 8.654], [3.516, 1.404, 1.619]]}}, "run_times": ["melt and quench on the learned potential PET-MAD-S 1.6 (with VASP's single points, to correct its pressure), 6 runs (100 to 101 atoms): 6,275 to 9,682 s each on 4 vCPUs (AMD EPYC).", "r²SCAN+rVV10 relaxation in VASP, 6 runs (100 to 101 atoms): 686 to 3,603 s each on 16 vCPUs (AMD EPYC, Intel Xeon).", "r²SCAN response to a field in VASP, 4 runs (100 atoms): 3,274 to 7,006 s each on 16 vCPUs (AMD EPYC, Intel Xeon).", "r²SCAN response to a field in VASP (again, by damped steps, as the Born charges had missed their sum rule), 2 runs (100 atoms): 3,664 to 4,976 s each on 16 vCPUs (AMD EPYC, Intel Xeon).", "r²SCAN+rVV10 force constants in VASP, 4 runs (100 atoms): 517 to 1,656 s each on 16 vCPUs (AMD EPYC).", "r²SCAN+rVV10 elastic constants in VASP, 6 runs (100 to 101 atoms): 755 to 2,667 s each on 16 vCPUs (AMD EPYC, Intel Xeon).", "HSE06 levels in VASP, 4 runs (100 atoms): 306 to 668 s each on 16 vCPUs (AMD EPYC).", "r²SCAN optical spectrum in VASP, 4 runs (100 atoms): 534 to 1,820 s each on 16 vCPUs (AMD EPYC)."]}